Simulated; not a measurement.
{"formula": "TaVPdAu", "space_group": "P4mm", "property": "a calculation that gave no result", "of": {"calculation": "magnetocrystalline anisotropy", "settings": {"functional": "r2SCAN", "self-consistent": false}}, "method": {"name": "magnetocrystalline anisotropy, for the crystal as relaxed in r²SCAN", "program": "dft"}, "notes": ["The remaining notes are on the crystal's structure and ground state.", "r²SCAN can give a metal moments that are too large, or that the real one lacks, and can choose the wrong order."], "caution": "The crystal's structure or ground state is in some doubt; see the notes after the results.", "structure": {"cell": {"a": 3.277, "c": 5.987}, "sites": [["Ta", "1a", 0, 0, 0], ["V", "1b", 0.5, 0.5, 0.2587], ["Pd", "1b", 0.5, 0.5, 0.7642], ["Au", "1a", 0, 0, 0.4959]], "relaxed_in": "r²SCAN", "starting_structure": "a calculated one from the Alexandria database"}, "ground_state": {"method": "r²SCAN", "program": "dft", "energy_above_hull_meV_per_atom": 28, "magnetic_order": "antiferromagnetic"}, "notes_on_the_results": {"notes": ["The anisotropy is not settled, since the spins' response to spin–orbit coupling comes out unstable. An unstable response may be the method's fault, or the calculated collinear order may be no minimum.", "The remaining notes are on the crystal's structure and ground state.", "A non-collinear magnetic order, of which none was calculated, is likely to be lower.", "In its magnetic order, a distortion strains the crystal by up to 1.1% and shifts atoms by up to 0.02 Å, which is averaged out in the structure that is given."]}, "run_times": {"this_calculation": ["r²SCAN single point with force-theorem magnetic anisotropy, stopped by an error, 3 runs (16 atoms, 216 k-points, spin-polarised): 3.0 to 5.3 min each on 16 vCPUs (Intel Xeon), summing to 13 min."]}}